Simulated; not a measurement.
{"formula": "SrS2", "space_group": "I4/mcm", "property": "point defect", "of": {"defect": "Se on S's site"}, "method": {"name": "r²SCAN supercell at one k-point, searched from several starting structures in PBEsol, corrected for its size, and set against HSE06's band edges", "program": "VASP 6.6.1, with our DFT code for the band edges and the permittivity, and pydefect 0.10.1 for the correction"}, "notes": ["Charges from +2 to −2 were calculated, in a supercell of 48 atoms whose images lie 11.6 Å apart. There, at one mean-value k-point, away from Γ, VASP relaxed 15 defect structures with PBEsol, and then, with r²SCAN, the best at each charge that the defect held. A relaxation stops, often at its first step in the second functional, once it is predicted to gain under 4 meV more in the first or 8 meV in the second, and that gain is counted. One that runs out of steps may have up to 50 meV left. The size correction (after Kumagai and Oba) uses a static permittivity of 9.2 to 9.5 by axis.", "The remaining notes are on the crystal's structure and ground state.", "The measured crystal that matches it was made under high pressure, and may be only metastable at normal pressure.", "The gap in r²SCAN is typically 20 to 30% too narrow, by our tests."], "caution": "Some of these results are doubtful; see the notes after them.", "values": {"host_band_gap_eV": 2.35, "stable_charges": [0, -1, -2], "transition_levels": [{"charges": "0/-1", "above_valence_band_eV": 1.96, "below_conduction_band_eV": 0.39}, {"charges": "-1/-2", "above_valence_band_eV": 2.27, "below_conduction_band_eV": 0.08}], "formation_energy_with_fermi_level_at_valence_band_top_eV": {"0": 0.16, "-1": 2.12, "-2": 4.38}, "formation_energy_with_fermi_level_in_mid_gap_eV": 0.16, "growth_for_these_energies": {"favours_the_defect": "most", "chemical_potentials_from_elements_at_0_K_eV": {"Se": 0.0, "S": 0.0}, "in_equilibrium_with": ["the phases into which the crystal would decompose, in its place", "elemental S", "elemental Se"]}, "unpaired_electrons": {"0": 0, "-1": 1, "-2": 0}, "capture_of_a_carrier": {"charge_before": -1, "captures": "hole", "zero_phonon_line_eV": 1.96, "relaxation_energy_eV": 1.09, "mean_phonon_energy_meV": 25, "huang_rhys_factor": 43.9, "classical_barrier_to_nonradiative_capture_eV": 0.17, "emission_peak_if_radiative_eV": 0.87, "emission_width_at_300_K_eV": 0.58}}, "structure": {"cell": {"a": 6.128, "c": 7.683}, "sites": [["Sr", "4a", 0, 0, 0.25], ["S", "8h", 0.1218, 0.6218, 0]], "relaxed_in": "r²SCAN", "starting_structure": "a measured one from the Crystallography Open Database"}, "ground_state": {"method": "r²SCAN", "program": "our DFT code", "energy_above_hull_meV_per_atom": 22, "magnetic_order": "none"}, "notes_on_the_results": {"notes": ["Aligned by the mean electrostatic potential, HSE06's valence-band top lies 0.40 eV below r²SCAN's, and its conduction-band bottom 0.27 eV above r²SCAN's, whose gap is 1.68 eV with the supercell's settings. Unless it is said below, a deep level stays put while those edges move, so its depth changes by that edge's shift.", "At a charge of 0, it has 1 S at 2.25 Å, where S had 1 S at 2.11 Å. At a charge of −1, with one unpaired electron and 88% of the atoms' spin on one S and one Se, it has 1 S at 2.70 Å and 4 Sr at 3.05 Å, where S had 1 S at 2.11 Å and 4 Sr at 3.10 Å. At a charge of −2, it has 4 Sr at 2.96 Å and 5 S at 3.07 to 3.52 Å, where S had 5 S at 2.11 to 3.44 Å and 4 Sr at 3.10 Å, and lies 0.4 Å off the site.", "These energies put the crystal 22 meV per atom above its competing phases of other formulas, which is within the functional's error, so it is taken as level with them, which narrows the chemical potentials' range or fixes them.", "At a charge of −1 the defect can capture a hole from the valence-band top, which frees 1.96 eV. The atoms then move, by 3.2 amu^½ Å in mass-weighted distance, and give 1.09 eV to phonons, so the emission peaks at 0.87 eV. Of that relaxation, 0.18 eV is the correction for the cell's size, mostly for the ions' polarisation beyond it. The motion and its forces are only those within the cell. By the forces that set off that motion, the phonons' mean energy is 25 meV, and so the Huang–Rhys factor is 44. That makes the band 0.39 eV wide at half its height in the cold, and 0.58 eV at 300 K. The two states' parabolas cross 0.17 eV up, which is the classical barrier to capture without light. Any error in HSE06's gap passes into these energies. Stiff modes rule the phonons' mean energy, so the Huang–Rhys factor is a lower bound. In our tests in GaN, this method's emission peaks were 0.15 to 0.9 eV too low.", "That near the conduction-band bottom, and at so high a charge, (−1/−2) may not lie in the gap at all, given the error of the correction for the cell's size.", "With the Fermi level less than 0.23 eV below the conduction-band bottom its energy is below zero, so it would form until it had pushed the Fermi level back.", "The level (−1/−2) lies inside r²SCAN's own conduction band, and would leave the gap if it moved with that edge to HSE06's. By this method, the last electron at a charge of −1 and −2 is bound hardly more deeply, if at all, than one that traps itself in the perfect crystal, which gains 0.83 eV with its self-interaction avoided. So it may belong or pass to the host, and those charges may not be stable. An electron that might trap itself beside it wasn't sought. Only the nearest neighbours are listed, so longer bonds may be left out.", "The remaining notes are on the crystal's structure and ground state.", "Only estimates put some other structures of this formula higher, so one may still be lower. They rest partly on a stored DFT result in ABINIT's r²SCAN, shifted by a fit to the scale of our DFT code's r²SCAN, and partly on a structure that a learned potential relaxed, and DFT didn't."], "on_the_method": {"known_error": "This sort of defect wasn't checked systematically, but donors' levels deeper than 0.1 eV were 0.4 eV from measured ones on average, and anion vacancies' 0.6 eV; formation energies were 0.5 eV off for Schottky and Frenkel pairs, nearly all in halides, and a like calculation of neutral oxygen vacancies was 0.8 eV off."}}, "run_times": {"this_property": ["Our DFT code, r²SCAN single point (6 atoms, 75 k-points): 6 s on 4 vCPUs (Intel Xeon Platinum 8259CL).", "Our DFT code, HSE06 single point with band energies (6 atoms, 75 k-points, bands at 4 k-points): 20 s on 16 vCPUs (Intel Xeon).", "Our DFT code, r²SCAN single point with band energies (6 atoms, 5×5×5 k-mesh, bands at 4 k-points): 7 s on 4 vCPUs (Intel Xeon).", "Our DFT code, r²SCAN DFPT Γ-point phonons, permittivity and Born charges with their ground state (6 atoms, 5×5×5 k-mesh, further k-points of its own for the field's response): 10 s on 16 vCPUs (AMD EPYC).", "pydefect, finite-size charge corrections, 20 runs: 1 to 3 s each on 4 vCPUs (AMD EPYC), summing to 41 s.", "Its runs, timed or not, include those on the perfect crystal, and any on an element, but not those behind its hull of competing phases."]}}